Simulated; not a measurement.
{"formula": "ZnV3O8", "space_group": "Iba2", "property": "dielectric response", "method": {"name": "r²SCAN+U (U = 1 eV on V) finite displacements for the vibrations and the Born charges, by forces and Berry phases, and HSE06 perturbation theory for the electronic permittivity, at 0 K, in its magnetic order", "program": "dft", "known_error": "In our tests of this method on magnetic insulators in which HSE06 gave a value, most of them with a U, the electronic permittivity was typically 5% from the measured one (12 crystals, whose mean errors reached 10%), and the static one typically 7% (15, many measured at room temperature, whose mean errors reached 21%)."}, "notes": ["Perturbation theory here doesn't take r²SCAN with spin, so the electronic permittivity is HSE06's, on the same structure.", "The indices and the reflectance, at normal incidence, hold well below the gap and above the vibrations, and the polarisability is by Clausius and Mossotti's relation. A single permittivity is a mean over directions, and the single index and the reflectance follow from the mean electronic permittivity. The principal indices are listed lowest first, and the birefringence is their spread.", "Tensors have x along a and y in the plane of a and b, and a Born tensor is that of the atom at its site's listed position, with a row for each direction of the field. An element's sites are numbered in the structure's order.", "The listed frequencies are harmonic, at Γ and transverse, with each degenerate set given once. Stability away from Γ wasn't calculated.", "The static permittivity is for a cell that keeps its shape, so it leaves out any part from a piezoelectric strain.", "The remaining notes are on the crystal's structure and ground state.", "r²SCAN+U can choose the wrong magnetic order, or give one to a crystal that really has none.", "A U can give moments to a compound with one d electron that really has none, as it does the metal SrVO₃, and VO₂, whose ions really pair."], "caution": "The crystal's structure or ground state is in some doubt; see the notes after the results.", "values": {"static_permittivity": 12.4, "electronic_permittivity": 4.35, "ionic_permittivity": 8.03, "refractive_index": 2.09, "principal_refractive_indices": [2.082, 2.086, 2.09], "birefringence": 0.008, "reflectance_below_the_gap": 0.124, "electronic_polarisability_Å3_per_formula_unit": 18.6, "static_permittivity_tensor": [[12.6, 0, 0], [0, 12.9, 0], [0, 0, 11.7]], "electronic_permittivity_tensor": [[4.33, 0, 0], [0, 4.37, 0], [0, 0, 4.35]], "born_charges_e": [{"site": "Zn", "mean": 2.77, "tensor": [[2.95, -0.11, 0.03], [-0.41, 2.46, -0.03], [0.13, 0.08, 2.89]]}, {"site": "V1", "mean": 4.46, "tensor": [[4.36, -0.2, 0.02], [0.28, 4.69, 0.33], [-0.21, -0.08, 4.33]]}, {"site": "V2", "mean": 4.59, "tensor": [[5.08, -0.78, -0.32], [-1.01, 3.95, 0.24], [-0.61, -0.21, 4.74]]}, {"site": "V3", "mean": 4.61, "tensor": [[4.24, 0.92, -0.16], [1.09, 5.31, 0.28], [0.24, 0.62, 4.27]]}, {"site": "O1", "mean": -1.62, "tensor": [[-2.84, -0.28, 0.55], [-0.01, -0.97, 0.07], [0.28, 0.1, -1.05]]}, {"site": "O2", "mean": -2.44, "tensor": [[-2.56, 0.91, -0.05], [0.66, -4.31, 0.07], [-0.07, 0.1, -0.45]]}, {"site": "O3", "mean": -2.06, "tensor": [[-2.75, 1.69, -0.41], [1.65, -2.04, 0.39], [-0.49, 0.55, -1.39]]}, {"site": "O4", "mean": -2.12, "tensor": [[-1.74, 0.36, 1.17], [0.34, -1.59, -1.15], [1.39, -1.04, -3.01]]}, {"site": "O5", "mean": -2.13, "tensor": [[-2.4, -0.1, -1.18], [-0.12, -1.28, 0.31], [-1.58, 0.41, -2.73]]}, {"site": "O6", "mean": -2.0, "tensor": [[-1.34, 0.56, 1.03], [0.66, -1.57, -1.53], [1.18, -1.56, -3.1]]}, {"site": "O7", "mean": -2.45, "tensor": [[-1.99, 1.36, 0.52], [1.55, -3.31, -0.6], [0.69, -0.84, -2.04]]}, {"site": "O8", "mean": -1.61, "tensor": [[-1.03, 0.12, -0.46], [0.26, -1.33, 1.09], [-0.79, 1.1, -2.46]]}], "infrared_active_frequencies_cm-1": [69, 83, 103, 107, 109, 119, 119, 125, 130, 131, 136, 136, 146, 147, 160, 165, 165, 169, 172, 173, 182, 185, 185, 187, 195, 201, 210, 213, 213, 216, 219, 227, 231, 245, 254, 256, 259, 259, 266, 273, 277, 280, 281, 300, 302, 307, 309, 312, 318, 318, 326, 339, 341, 349, 353, 355, 357, 363, 365, 368, 368, 385, 385, 401, 403, 405, 412, 412, 420, 421, 425, 427, 430, 431, 454, 484, 493, 496, 513, 523, 551, 620, 634, 640, 677, 702, 775, 787, 806, 812, 815, 841, 845, 860, 873, 876, 894, 896, 907, 953, 962, 964, 969, 981, 994], "permittivity_that_each_adds": [0.09, 0.03, 0.05, 0.09, 0.02, 0.0, 0.0, 0.04, 0.01, 0.07, 0.0, 0.0, 0.27, 0.31, 0.0, 0.03, 0.08, 0.05, 0.03, 0.06, 0.0, 0.06, 0.29, 0.06, 0.06, 0.11, 0.02, 0.1, 0.02, 0.13, 0.0, 0.03, 0.16, 0.18, 0.13, 0.48, 0.0, 0.03, 0.67, 0.0, 0.13, 0.26, 0.08, 0.07, 0.0, 0.0, 0.06, 0.0, 0.24, 0.0, 0.0, 0.02, 0.35, 0.06, 0.01, 0.0, 0.22, 0.02, 0.04, 0.01, 0.0, 0.06, 0.0, 0.01, 0.03, 0.05, 0.03, 0.02, 0.02, 0.03, 0.02, 0.0, 0.0, 0.0, 0.01, 0.0, 0.19, 0.01, 0.03, 0.04, 0.23, 0.78, 0.18, 0.06, 0.0, 0.01, 0.29, 0.0, 0.04, 0.0, 0.13, 0.02, 0.01, 0.01, 0.04, 0.1, 0.0, 0.02, 0.08, 0.02, 0.03, 0.03, 0.01, 0.03, 0.01], "other_optical_frequencies_cm-1": [79, 111, 116, 135, 154, 165, 176, 183, 193, 216, 218, 241, 252, 262, 269, 305, 307, 324, 356, 359, 372, 384, 395, 409, 419, 446, 494, 510, 636, 784, 787, 862, 891, 924, 967, 1015], "highest_polar_longitudinal_frequency_cm-1": 1023}, "structure": {"cell": {"a": 9.831, "b": 14.295, "c": 8.417}, "sites": [["Zn", "8c", 0.1723, 0.1561, 0], ["V", "8c", 0.0561, 0.298, 0.6943], ["V", "8c", 0.1591, 0.1505, 0.3836], ["V", "8c", 0.1677, 0.4777, 0.1891], ["O", "8c", 0.0105, 0.1103, 0.4357], ["O", "8c", 0.018, 0.4203, 0.6838], ["O", "8c", 0.0876, 0.2334, 0.2044], ["O", "8c", 0.1449, 0.2624, 0.5316], ["O", "8c", 0.1509, 0.2732, 0.8566], ["O", "8c", 0.2277, 0.4229, 0.0293], ["O", "8c", 0.2247, 0.0814, 0.1997], ["O", "8c", 0.2173, 0.4199, 0.3454]], "relaxed_in": "r²SCAN+U (U = 1 eV on V)", "starting_structure": "a measured one from the Crystallography Open Database"}, "ground_state": {"method": "r²SCAN+U", "program": "dft", "energy_above_hull_meV_per_atom": 0, "magnetic_order": "ferromagnetic", "kind_of_order_is_decided_in_this_method": false}, "notes_on_the_results": {"notes": ["Of the 8.03 that the ions add to the mean permittivity, 0.78 comes from the vibration at 620 cm⁻¹ (kinetic energy 67% O and 33% V) and 0.67 from that at 266 cm⁻¹ (54% O and 44% V). The lowest vibration that adds 0.1 or more is at 146 cm⁻¹ (42% V, 41% O and 17% Zn), and adds 0.27. The polar vibrations' mean frequency, weighted by what each adds and taken over inverse squares, is 244 cm⁻¹. That leaves out those under 83 cm⁻¹, which together add only 0.09.", "The lowest optical vibration's kinetic energy is 74% O and 22% V, and the highest one's 80% O and 20% V.", "For comparison, the crystal was relaxed again and calculated wholly in PBEsol, with a U of 2.4 eV on V. Its volume there is 0.2% smaller. That gives a mean electronic permittivity of 5.31 and a static one of 13.4, with the lowest vibration at 72 cm⁻¹. That relaxation, and any run in PBEsol with phonons or Berry phases, count in this record's times, but not in its values.", "The remaining notes are on the crystal's structure and ground state.", "The magnetic order is undecided, since the lowest states are too close to rank with confidence.", "The gap depends on the order: in r²SCAN+U and on the same k-points, another state, with opposed spins and no net moment, has a gap that is 0.06 eV wider."]}, "run_times": {"this_property": ["r²SCAN+U finite-difference Γ-point phonons with their ground state (48 atoms, 32 k-points, spin-polarised): 92 min on 16 vCPUs (AMD EPYC).", "r²SCAN+U single point with Berry-phase polarisation, 73 runs (48 atoms, 4×4×4 k-mesh, spin-polarised): 5.2 to 16 min each on 16 vCPUs (AMD EPYC), summing to 12 h.", "HSE06 single point (48 atoms, 16 k-points, spin-polarised): 18 min on 16 vCPUs (AMD EPYC).", "HSE06 DFPT permittivity and Born charges with their ground state (48 atoms, 16 k-points, spin-polarised): 98 min on 32 vCPUs (AMD EPYC).", "PBEsol+U single point, 2 runs (48 atoms, 16 k-points, spin-polarised): 29 to 33 s each on 4 vCPUs (AMD EPYC).", "PBEsol+U single point (48 atoms, 72 k-points, spin-polarised): 46 s on 16 vCPUs (AMD EPYC).", "PBEsol+U search for the lowest filling of the orbitals (48 atoms, 9 k-points, spin-polarised, light settings): 45 s on 4 vCPUs (AMD EPYC).", "PBEsol+U relaxation (48 atoms, 16 k-points, spin-polarised, 7 steps): 39 s on 16 vCPUs (AMD EPYC).", "PBEsol+U single point with band energies, 2 runs (48 atoms, 72 k-points, spin-polarised): 76 s (bands at 20 k-points) and 99 s (bands at 57 k-points) on 16 vCPUs (AMD EPYC).", "PBEsol+U DFPT Γ-point phonons, permittivity and Born charges with their ground state (48 atoms, 48 k-points, 4×4×4 k-mesh for the field's response in a reduced basis, spin-polarised): 3.8 h on 32 vCPUs (AMD EPYC).", "Together these used 389 vCPU-hours."]}}